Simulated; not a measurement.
{"formula": "YAl", "space_group": "Cmcm", "property": "electric field gradients and quadrupole couplings", "method": {"name": "r²SCAN", "program": "dft", "known_error": "In our tests on 74 crystals, none a known magnet or with a U, 83 quadrupole couplings lay typically 10% from the measured ones, but small ones can be far off, and in four salts with nearly degenerate d orbitals Fe's Mössbauer splittings were mostly 1.6 to 3 times too large."}, "notes": ["The gradients are for atoms at rest. Vzz is the tensor's principal value of largest size. A coupling is the size of eQVzz/h, for the isotope's tabulated quadrupole moment Q (Stone, IAEA, INDC(NDS)-0833, 2021).", "The gradients are those of the magnetic state, whose order, uneven filling of the orbitals or slight distortion can give a site a gradient or an asymmetry that the structure's symmetry forbids. Where it makes a site's atoms differ, the largest is given. An NQR line leaves out the hyperfine field of that order, which would split it."], "caution": "Some of these results are doubtful; see the notes after them.", "values": {"sites": {"Y": {"Vzz_1e21_V_per_m2": 1.66, "asymmetry": 0.89}, "Al": {"Vzz_1e21_V_per_m2": 0.43, "asymmetry": 0.03, "Vzz_axis": "along c", "isotope": "27Al", "quadrupole_coupling_size_MHz": 1.54, "highest_NQR_line_MHz": 0.461}}}, "structure": {"cell": {"a": 4.372, "b": 11.16, "c": 4.193}, "sites": [["Y", "4c", 0, 0.1407, 0.25], ["Al", "4c", 0, 0.4287, 0.25]], "relaxed_in": "r²SCAN", "starting_structure": "a calculated one from the Materials Project"}, "ground_state": {"method": "r²SCAN", "program": "dft", "energy_above_hull_meV_per_atom": 9, "magnetic_order": "ferromagnetic"}, "notes_on_the_results": {"notes": ["By Löwdin's projections, Al's p orbital along the axis of Vzz holds 0.76 electrons, and the two across it 0.92 each on average. These counts move charge from anions to cations, so they compare only between sites with like neighbours, and to about 0.03 electron. So small an imbalance says little about the gradient.", "At Y, a coarser mesh of k-points may change the gradient by up to a quarter, or by 0.04 × 10²¹ V/m² where it is small.", "Where the asymmetry is near 1, Vzz's sign and axis say little.", "The remaining notes are on the crystal's structure and ground state.", "The crystal lies 9 meV per atom above another structure of this formula, one built by analogy with a form of TbAl, in space group Pbcm.", "DFT often gives a metal weak moments that the real one lacks, so this one's may not be real."]}, "run_times": {"this_property": ["r²SCAN single point with electric field gradients, 2 runs (4 atoms, spin-polarised): 44 s (3,960 k-points) and 92 s (10,240 k-points) on 16 vCPUs.", "r²SCAN single point (4 atoms, 2,048 k-points, spin-polarised): 20 s on 16 vCPUs (AMD EPYC).", "Together these used 42 vCPU-minutes."]}}